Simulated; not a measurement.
{"formula": "Ag5Se", "space_group": "Cmmm", "property": "relaxed structure and formation energy", "method": {"name": "r²SCAN", "program": "dft", "known_error": "On alloys and other crystals with few anions or none in our tests, it missed measured formation enthalpies by 0.05 eV per atom and volumes by 1.5% on average. Its competing phases and elements may have used any of our builds. Put on one zero, their energies agreed within 0.13 meV per atom in nine of ten, but about one magnetic run in fifty ended in another state."}, "notes": ["A learned potential took the relaxation's first steps, and DFT finished it. No distortion of lower symmetry was looked for, except any that an order of spins or orbitals brings, so the crystal may be unstable against one.", "The hull is built from a list of measured and predicted phases of these elements, in the same method. Most of those were relaxed by a learned potential and then loosely by DFT, which in a few left the potential's cell as it was.", "In our tests the cohesive energies of 22 transition metals missed by 0.4 eV per atom on average, and a compound carries its elements' errors in proportion.", "The states at the Fermi level are averaged over about 0.1 eV.", "A label such as Ag1 counts that element's sites, in the structure's order.", "The formation energy is relative to fcc Ag and trigonal Se.", "Our list of phases has no other structure of this formula, so none was compared."], "values": {"formation_energy_eV_per_atom": -0.02, "energy_above_hull_meV_per_atom": 46, "cohesive_energy_eV_per_atom": 2.83, "band_gap_eV": 0.0, "states_at_fermi_level_per_eV_per_atom": 0.2, "unenhanced_sommerfeld_coefficient_mJ_per_K2_per_mol_of_atoms": 0.47, "density_g_per_cm3": 9.46, "volume_Å3_per_atom": 18.09, "magnetic_order": "none", "dimensions_of_bonding": 3, "is_polar": false, "nearest_neighbours_Å": {"Ag–Ag": 2.88, "Ag–Se": 2.91}, "neighbours": {"Ag1": "4 Se at 2.91 Å and 8 Ag (4 at 2.99 and 4 at 3.03 Å)", "Ag2": "10 Ag (4 at 2.88, 4 at 2.91 and 2 at 3.03 Å) and 2 Se at 3.01 Å", "Ag3": "10 Ag at 2.88 to 2.99 Å and 2 Se at 3.01 Å", "Se": "12 Ag (4 at 2.91 and 8 at 3.01 Å) [SeAg₁₂ cuboctahedron]"}, "lowest_mixture_of_other_formulas": [{"formula": "Ag2Se", "space_group": "P2_12_12_1", "share_of_atoms": 0.5, "formation_energy_eV_per_atom": -0.132, "structure_is_from": "the Materials Project"}, {"formula": "Ag", "share_of_atoms": 0.5}], "energy_above_that_mixture_meV_per_atom": 46}, "structure": {"cell": {"a": 4.136, "b": 12.846, "c": 4.085}, "sites": [["Ag", "2a", 0, 0, 0], ["Ag", "4i", 0, 0.3279, 0], ["Ag", "4j", 0, 0.1699, 0.5], ["Se", "2c", 0.5, 0, 0.5]], "relaxed_in": "r²SCAN", "before_relaxation": {"source": "a calculated one from the Alexandria database", "space_group": "Cmmm", "cell": {"a": 4.169, "b": 12.851, "c": 4.164}, "sites": [["Ag", "2a", 0, 0, 0], ["Ag", "4i", 0, 0.3293, 0], ["Ag", "4j", 0, 0.1689, 0.5], ["Se", "2c", 0.5, 0, 0.5]]}}, "notes_on_the_results": {"notes": ["Through its 4 Se, Ag1 shares edges with 12 Ag, and corners with 20 Ag (Ag–Se–Ag 118 to 180°). Through their 2 Se, Ag2 and Ag3 each share edges with 3 Ag, and corners with 16 Ag (Ag–Se–Ag 58 to 180°).", "The relaxed crystal is itself among the listed phases, one from Alexandria.", "No lower state came from starting with parallel spins."]}, "run_times": {"relaxation_and_ground_state": ["The learned potential PET-MAD, first guess at the structure, which DFT may not use (6 atoms): 14 s on 4 vCPUs (Intel Xeon).", "r²SCAN single point, 5 runs (6 atoms): from 10 s (288 k-points, light settings) to 19 s (768 k-points) on 4 vCPUs (AMD EPYC), summing to 67 s.", "r²SCAN relaxation (6 atoms, 324 k-points, 4 steps): 15 s on 4 vCPUs (AMD EPYC).", "r²SCAN single point with band energies (6 atoms, 400 k-points, bands at 318 k-points): 8 s on 16 vCPUs (AMD EPYC).", "Together these used 8.5 vCPU-minutes."]}}